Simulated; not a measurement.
{"formula": "ZrTi2Co", "space_group": "Cmcm", "property": "orbital make-up of the electronic states", "method": {"name": "r²SCAN, with Löwdin's projections of the states", "program": "our DFT code", "known_error": "In our tests on 61 crystals, our DFT code and VASP agreed within 0.05 eV on a centre and 1 point on a share nine times in ten, but another choice of orbitals often changes a share by 10 to 60% of itself, and typically moves a centre by 0.1 eV, or by 0.3 for an early metal's d and 0.7 for a metal's p."}, "notes": ["Our DFT code projects the states on free atoms' orbitals, made orthogonal by Löwdin's method, and our own script averages over energy, so counts and shares are approximate.", "A shell's centre is the mean energy of the middle 80% of its filled states, over all its element's atoms, and its marks are the means around their 10% and 90% points. Its count includes its share of the bonds, so a formally empty shell has one too.", "Energies are from the Fermi level, and states are counted down to −12 eV, or −17 for Zr 4d and Ti 3d. A shell may have gaps between its marks, so its centre is a mean and needn't be a level. Weight in a distant band can pull a mark far out, and the centre too.", "Densities of states are of both spins, and are converged to about 5%, except beside narrow peaks and in dips. Those at the Fermi level are averaged over about 0.1 eV, so beside a steep edge they take in its tail.", "The rest of the states lies in shells that aren't named, such as most elements' outer s, or in no orbital, as between the atoms. Most metals' empty p shells aren't projected on, so their neighbours' counts and shares take in part of that weight.", "The remaining notes are on the crystal's structure and ground state.", "r²SCAN puts the magnetic metals Cr, Fe and Co too low in energy beside many of their compounds, so one that has been made can seem unstable, most of all where that element is among its competing phases."], "structure": {"cell": {"a": 4.204, "b": 10.092, "c": 6.32}, "sites": [["Zr", "4c", 0, 0.0548, 0.25], ["Ti", "8f", 0, 0.3528, 0.039], ["Co", "4c", 0, 0.7942, 0.25]], "relaxed_in": "r²SCAN", "starting_structure": "a calculated one from the Open Quantum Materials Database"}, "values": {"filled_shells": {"Zr 4d": {"electrons_per_atom": 3.2, "centre_eV": -1.65, "lower_mark_eV": -3.3, "upper_mark_eV": -0.3}, "Ti 3d": {"electrons_per_atom": 2.9, "centre_eV": -1.62, "lower_mark_eV": -3.1, "upper_mark_eV": -0.3}, "Co 3d": {"electrons_per_atom": 7.9, "centre_eV": -2.15, "lower_mark_eV": -2.9, "upper_mark_eV": -1.1}}, "states_at_the_fermi_level_per_eV_per_atom": 0.9, "mean_states_per_eV_per_atom_in_ranges_from_the_fermi_level": {"−1.5 to 0 eV": 1.12, "−0.3 to 0 eV": 0.88, "0 to 0.3 eV": 0.89, "0 to 1.5 eV": 1.2}, "shares_at_the_fermi_level_percent": {"Ti 3d": 44, "Zr 4d": 27, "Co 3d": 13, "the rest": 16}, "states_at_the_fermi_level_per_eV_per_atom_of_its_element": {"Zr 4d": 0.95, "Ti 3d": 0.79, "Co 3d": 0.46}}, "ground_state": {"method": "r²SCAN", "program": "our DFT code", "energy_above_hull_meV_per_atom": 45, "magnetic_order": "none"}, "notes_on_the_results": {"notes": ["Within 1.5 eV of the Fermi level the density of states, per eV and atom and averaged over about 0.1 eV, is highest (1.69) at +1.15 eV. Within 1.5 eV of the Fermi level it is lowest (0.69) at +0.30 eV."]}, "run_times": {"this_property": ["Our DFT code, r²SCAN single point with density of states (8 atoms, 486 k-points, 3,179-point k-mesh for the density of states): 28 s on 16 vCPUs (AMD EPYC)."]}}